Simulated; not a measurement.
{"material": "amorphous SiO₂/largely crystalline HfO₂ with an oxide layer of 50% Ba and 50% Mg", "family": "dipole layers between amorphous silica and largely crystalline hafnia", "design": {"dopant": "Ba", "codopant": "Mg", "share": 50}, "added_cations_1e14_per_cm2": {"Ba": 3.63, "Mg": 3.63}, "method": "Learned potentials made this structure. NEP89 quenched the two films, and PET-MAD relaxed them, and then, with every mass set to 25 u, melted the middle of the stack at 5000 K, held it at 3200 K for 4.5 ps, cooled it to 1400 K in 9 ps and then to 100 K, and relaxed it. r²SCAN at 500 eV (PAW, Γ point, dipole correction) then relaxed it for up to 12 steps, towards 0.12 eV/Å. Atoms tagged 0 stayed where the potentials put them, and those tagged 2 moved as one body. The undoped stacks' and crystalline oxides' values were calculated beforehand in the DFT code, with the same PAW files. A threshold shift is the vacuum step of a blank, which is the same stack with a layer of HfO₂, less this stack's.", "check_against_measurements": "This method missed its check: for six elements, differences between mean shifts were 0.32 V off, where 0.25 was allowed and predicting no change gives 0.44. That supports a large change's direction, and not its size. The other quantities are unchecked. No measured shift was compared for Ba.", "limits": "There is no silicon channel, gate metal or fixed charge, and the layer was put at the interface by hand. The potentials have no explicit long-range electrostatics. PET-MAD's energies favour large dipoles more than r²SCAN's do, so it probably exaggerates differences between layers. The slab's free faces can set its gap. The melt's height is fixed by an assumed volume for each oxide, which the added thickness mostly repeats.", "note": "This is one small glass. Its step scatters from glass to glass by 0.6 to 1.2 V, depending on the layer, so only the mean of many is a prediction. A state's shares are as the DFT code divides it among the atoms, and another division would give other shares.", "zero_of_the_shifts": "The blank only adds HfO₂ to HfO₂, which should shift nothing, yet its vacuum step lies 0.26 ± 0.05 V from that of the stack with no layer, for an unknown cause. So the zero of these shifts is unsure by about that much, and those from the blank were mostly more negative than the measured ones.", "threshold_shift_of_all_cells_V": {"mean": -0.983, "standard_error": 0.074, "cells": 128, "mean_from_the_stack_with_no_layer": -0.718}, "r2SCAN": {"vacuum_step_hafnia_less_silica_eV": -1.068, "slab_gap_eV": 4.09, "highest_filled_state_shares": {"O": 0.96, "Si": 0.01, "Hf": 0.01, "Ba": 0.01, "Mg": 0.01}, "lowest_empty_state_shares": {"O": 0.56, "Si": 0.04, "Hf": 0.08, "Ba": 0.28, "Mg": 0.04}, "threshold_shift_V": -0.608, "largest_force_left_eV_per_angstrom": 0.084, "dopants": {"Ba": {"effective_coordination_number": 4.45, "oxygen_bond_angstrom": 2.633, "share_of_its_oxygens_on_Si": 0.44, "share_of_its_oxygens_on_Hf": 0.61}, "Mg": {"effective_coordination_number": 4.44, "oxygen_bond_angstrom": 2.045, "share_of_its_oxygens_on_Si": 0.47, "share_of_its_oxygens_on_Hf": 0.67}}, "Si_O_Si_bridges": 44, "oxygens_on_one_Si": 9, "O_O_bonds": 0}, "structure_from_the_learned_potentials": {"cell_angstrom": [10.5, 10.5, 29.0], "elements": "O O O O Si O O Si Si Si O O Si O O O O Si Si O O O O O Si Si O Si O O O O O Si Si Si O Si Si Si Si O O O O O O Si O O O O O O O O O O Si Si Si O O Si O O Si O O O Si O O O Hf O O Hf O O O Hf O O Hf O Hf Hf O O O O Hf Hf Hf O O O Hf Hf O O O O O O O Hf Hf Hf Hf O O Hf Hf O O O O Hf O O Hf Hf O Hf O Hf O O O Hf O O O O O O Hf O O O O O O Ba O O O O Mg Ba Mg O Ba Ba Mg Mg O O", "tags": "0100101111100111011011101001101010000000011100100110101000010000011011102121121212222122211211122112222222111111122211111211211212121212222212111111111111111111", "positions_angstrom": [[6.782, 2.084, 7.487], [8.412, 8.665, 10.633], [2.41, 1.189, 8.284], [6.141, 0.869, 5.247], [1.172, 6.242, 12.253], [6.708, 7.78, 6.515], [5.694, 6.982, 12.323], [0.068, 2.06, 10.916], [10.464, 5.074, 9.79], [8.22, 9.474, 12.038], [3.402, 3.778, 12.426], [4.824, 8.987, 5.368], [7.979, 6.825, 6.934], [5.261, 2.014, 11.994], [4.478, 6.095, 10.029], [1.191, 5.616, 10.754], [10.348, 5.186, 8.169], [2.488, 0.459, 9.723], [8.329, 7.255, 9.828], [9.706, 1.882, 7.889], [1.483, 1.323, 10.674], [9.701, 9.916, 12.713], [9.293, 6.06, 10.34], [5.014, 4.557, 7.684], [5.304, 0.455, 11.309], [10.426, 5.354, 6.553], [1.465, 5.712, 6.102], [9.766, 4.926, 14.357], [2.065, 9.41, 9.37], [2.702, 5.34, 8.379], [10.308, 3.507, 10.166], [10.083, 3.88, 5.997], [10.248, 2.28, 12.451], [9.359, 0.531, 8.724], [7.016, 2.098, 5.874], [4.957, 0.007, 5.975], [5.346, 5.989, 5.425], [6.513, 0.741, 8.344], [1.21, 9.049, 8.007], [5.143, 7.518, 6.035], [9.977, 2.309, 6.343], [6.893, 6.581, 10.032], [0.199, 7.517, 12.391], [9.574, 3.445, 15.057], [9.336, 6.486, 6.058], [7.905, 10.429, 8.362], [3.883, 0.468, 10.431], [2.366, 6.455, 7.252], [0.948, 1.643, 6.008], [7.118, 0.117, 12.106], [6.18, 0.882, 9.913], [7.331, 5.355, 7.123], [8.46, 5.277, 13.5], [8.602, 1.874, 5.534], [4.098, 3.519, 9.88], [1.222, 7.476, 7.798], [6.362, 3.542, 5.474], [3.753, 7.246, 6.898], [2.174, 0.802, 6.688], [5.755, 6.072, 11.028], [5.979, 4.816, 6.404], [10.334, 9.829, 8.283], [5.356, 10.391, 7.573], [4.13, 4.898, 9.0], [1.809, 9.721, 6.66], [2.67, 6.608, 12.759], [4.577, 3.4, 11.435], [3.577, 0.885, 5.868], [9.44, 1.034, 10.263], [5.884, 4.475, 11.491], [9.864, 8.426, 13.448], [8.545, 7.534, 8.253], [7.692, 5.662, 21.926], [4.5, 5.004, 17.304], [2.44, 6.781, 22.223], [2.819, 6.767, 20.088], [3.36, 2.084, 17.629], [9.442, 1.53, 22.224], [9.491, 4.009, 19.329], [7.69, 8.188, 21.734], [6.813, 7.121, 15.659], [4.19, 4.197, 23.323], [4.182, 2.941, 21.74], [5.941, 8.154, 23.686], [2.44, 1.532, 22.224], [4.762, 9.88, 12.442], [5.942, 6.78, 22.218], [4.19, 9.446, 23.321], [2.443, 5.347, 23.753], [4.436, 7.444, 18.008], [4.166, 10.44, 18.953], [0.687, 8.188, 21.737], [7.658, 6.479, 19.37], [2.294, 0.214, 17.912], [4.096, 2.135, 19.489], [5.944, 5.346, 23.747], [0.688, 2.938, 21.742], [9.252, 1.634, 20.145], [3.994, 8.543, 19.591], [5.942, 1.53, 22.223], [9.441, 2.902, 23.695], [2.438, 8.154, 23.692], [5.94, 0.094, 23.75], [2.442, 0.096, 23.751], [4.19, 0.415, 21.931], [7.69, 2.938, 21.739], [10.382, 7.916, 17.651], [2.583, 4.206, 17.115], [7.637, 3.016, 19.537], [0.45, 2.498, 19.471], [3.14, 4.927, 14.066], [2.619, 6.019, 15.732], [7.582, 8.063, 18.309], [0.69, 9.443, 23.322], [7.691, 9.442, 23.32], [9.442, 0.093, 23.751], [6.346, 4.623, 19.517], [0.454, 0.823, 18.314], [4.307, 8.246, 14.854], [4.89, 6.769, 16.017], [8.189, 5.594, 17.684], [7.691, 0.413, 21.933], [4.499, 5.569, 19.215], [9.358, 4.079, 17.157], [9.44, 8.151, 23.689], [0.879, 7.149, 19.167], [10.361, 8.341, 14.931], [7.692, 4.196, 23.319], [6.034, 1.786, 20.022], [9.44, 5.345, 23.749], [2.413, 10.417, 16.036], [0.691, 4.194, 23.326], [2.282, 1.56, 20.112], [5.94, 2.905, 23.691], [5.74, 7.038, 20.136], [0.691, 0.411, 21.932], [0.693, 5.66, 21.933], [2.44, 2.905, 23.696], [9.443, 6.779, 22.22], [4.182, 8.19, 21.737], [3.251, 4.002, 19.318], [4.19, 5.664, 21.932], [2.564, 3.399, 15.248], [0.731, 3.277, 17.561], [9.522, 6.884, 20.096], [0.773, 1.465, 14.642], [9.923, 5.783, 15.747], [1.423, 5.741, 17.965], [2.069, 8.907, 18.973], [0.671, 5.133, 13.429], [8.545, 7.297, 16.655], [9.082, 9.718, 19.322], [7.019, 6.603, 13.786], [7.993, 2.682, 17.602], [4.727, 0.129, 15.043], [7.803, 2.842, 12.565], [0.935, 7.073, 16.132], [4.166, 8.062, 12.907], [8.197, 8.194, 13.183], [4.983, 5.38, 14.491]]}, "structure_after_r2SCAN": {"cell_angstrom": [10.5, 10.5, 29.0], "elements": "O O O O Si O O Si Si Si O O Si O O O O Si Si O O O O O Si Si O Si O O O O O Si Si Si O Si Si Si Si O O O O O O Si O O O O O O O O O O Si Si Si O O Si O O Si O O O Si O O O Hf O O Hf O O O Hf O O Hf O Hf Hf O O O O Hf Hf Hf O O O Hf Hf O O O O O O O Hf Hf Hf Hf O O Hf Hf O O O O Hf O O Hf Hf O Hf O Hf O O O Hf O O O O O O Hf O O O O O O Ba O O O O Mg Ba Mg O Ba Ba Mg Mg O O", "tags": "0100101111100111011011101001101010000000011100100110101000010000011011102121121212222122211211122112222222111111122211111211211212121212222212111111111111111111", "positions_angstrom": [[6.782, 2.084, 7.487], [8.346, 8.641, 10.606], [2.41, 1.189, 8.284], [6.141, 0.869, 5.247], [1.226, 6.322, 12.211], [6.708, 7.78, 6.515], [5.746, 7.084, 12.233], [0.145, 2.062, 10.912], [10.507, 5.095, 9.787], [8.184, 9.463, 12.004], [3.405, 3.829, 12.427], [4.824, 8.987, 5.368], [7.979, 6.825, 6.934], [5.263, 2.056, 11.978], [4.47, 6.118, 10.004], [1.233, 5.704, 10.707], [10.348, 5.186, 8.169], [2.524, 0.438, 9.708], [8.326, 7.224, 9.818], [9.706, 1.882, 7.889], [1.548, 1.304, 10.685], [9.662, 9.956, 12.612], [9.317, 6.057, 10.345], [5.014, 4.557, 7.684], [5.333, 0.5, 11.29], [10.426, 5.354, 6.553], [1.465, 5.712, 6.102], [9.844, 5.01, 14.297], [2.08, 9.398, 9.36], [2.702, 5.34, 8.379], [10.402, 3.524, 10.176], [10.083, 3.88, 5.997], [10.319, 2.29, 12.444], [9.359, 0.531, 8.724], [7.016, 2.098, 5.874], [4.957, 0.007, 5.975], [5.346, 5.989, 5.425], [6.513, 0.741, 8.344], [1.21, 9.049, 8.007], [5.143, 7.518, 6.035], [9.977, 2.309, 6.343], [6.912, 6.49, 9.962], [0.251, 7.595, 12.379], [9.744, 3.573, 15.076], [9.336, 6.486, 6.058], [7.905, 10.429, 8.362], [3.949, 0.442, 10.35], [2.366, 6.455, 7.252], [0.948, 1.643, 6.008], [7.079, 0.111, 12.064], [6.218, 0.962, 9.906], [7.331, 5.355, 7.123], [8.504, 5.274, 13.459], [8.602, 1.874, 5.534], [4.1, 3.526, 9.883], [1.222, 7.476, 7.798], [6.362, 3.542, 5.474], [3.753, 7.246, 6.898], [2.174, 0.802, 6.688], [5.755, 6.108, 10.989], [5.979, 4.816, 6.404], [10.334, 9.829, 8.283], [5.356, 10.391, 7.573], [4.13, 4.898, 9.0], [1.809, 9.721, 6.66], [2.728, 6.695, 12.703], [4.576, 3.445, 11.439], [3.577, 0.885, 5.868], [9.484, 1.063, 10.255], [5.866, 4.526, 11.5], [9.875, 8.509, 13.399], [8.545, 7.534, 8.253], [7.927, 5.913, 21.872], [4.687, 5.188, 17.24], [2.675, 7.032, 22.169], [3.049, 6.971, 20.027], [3.585, 2.256, 17.57], [9.677, 1.78, 22.17], [9.737, 4.237, 19.29], [7.924, 8.439, 21.68], [6.936, 7.243, 15.61], [4.425, 4.448, 23.269], [4.417, 3.191, 21.686], [6.175, 8.404, 23.632], [2.674, 1.783, 22.17], [4.724, 9.971, 12.43], [6.177, 7.03, 22.164], [4.424, 9.697, 23.267], [2.678, 5.598, 23.699], [4.653, 7.626, 17.942], [4.396, 10.638, 18.913], [0.922, 8.438, 21.683], [7.881, 6.747, 19.295], [2.505, 0.395, 17.876], [4.33, 2.314, 19.424], [6.178, 5.596, 23.692], [0.923, 3.189, 21.688], [9.476, 1.868, 20.092], [4.237, 8.736, 19.538], [6.176, 1.781, 22.169], [9.676, 3.153, 23.64], [2.673, 8.405, 23.638], [6.175, 0.345, 23.695], [2.676, 0.347, 23.696], [4.425, 0.666, 21.876], [7.925, 3.188, 21.684], [10.624, 8.111, 17.576], [2.778, 4.361, 17.08], [7.874, 3.264, 19.498], [0.682, 2.701, 19.43], [3.27, 5.063, 14.024], [2.744, 6.159, 15.674], [7.807, 8.322, 18.22], [0.925, 9.694, 23.267], [7.926, 9.693, 23.265], [9.676, 0.343, 23.697], [6.591, 4.882, 19.452], [0.68, 1.007, 18.296], [4.393, 8.377, 14.801], [5.021, 6.932, 15.972], [8.434, 5.841, 17.648], [7.926, 0.664, 21.878], [4.728, 5.765, 19.157], [9.603, 4.317, 17.13], [9.674, 8.402, 23.635], [1.101, 7.341, 19.084], [10.36, 8.506, 14.892], [7.927, 4.447, 23.265], [6.279, 2.023, 19.967], [9.674, 5.596, 23.694], [2.556, 10.568, 16.004], [0.926, 4.445, 23.272], [2.512, 1.776, 20.064], [6.174, 3.156, 23.637], [5.953, 7.285, 20.073], [0.926, 0.662, 21.877], [0.927, 5.911, 21.878], [2.674, 3.155, 23.642], [9.677, 7.03, 22.165], [4.417, 8.441, 21.682], [3.494, 4.189, 19.252], [4.424, 5.915, 21.877], [2.754, 3.538, 15.221], [0.947, 3.427, 17.508], [9.743, 7.142, 20.033], [0.922, 1.642, 14.667], [10.05, 5.95, 15.632], [1.572, 5.875, 17.924], [2.307, 9.096, 18.911], [0.732, 5.196, 13.354], [8.705, 7.508, 16.543], [9.33, 9.931, 19.306], [7.023, 6.581, 13.756], [8.217, 2.954, 17.57], [4.812, 0.278, 14.9], [7.891, 2.888, 12.317], [1.066, 7.252, 16.029], [4.214, 8.141, 12.869], [8.216, 8.204, 13.156], [5.117, 5.538, 14.408]]}, "run_times": ["melt and quench of 2 cells with the learned potential PET-MAD, 64 runs (160 atoms): 2,010 to 4,848 s each on 4 vCPUs (AMD EPYC, Intel Xeon).", "r²SCAN relaxation, 128 runs (160 atoms): 110 to 1,041 s each on 16 vCPUs (AMD EPYC, Intel Xeon).", "HSE06 single point, 4 runs (160 atoms): 398 to 559 s each on 16 vCPUs (AMD EPYC)."]}